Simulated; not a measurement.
{"film": "amorphous GeSe₂", "gas": "CO", "method": "Plane-wave PAW DFT in VASP 6.6.1, at Γ, in fixed periodic cells with one neutral molecule or atom of the gas. The learned potential PET-MAD-S 1.6, with D3, proposed the sites and paths, and chose the optimiser's steps. Any structure here was then relaxed on r²SCAN+rVV10's own forces, with a cutoff of 400 eV and VASP's standard PAW datasets for most non-metals. Those settings also gave the vibrations, and leave multiple bonds such as N₂'s about 1% too long. Energies are single points at those structures, with more accurate datasets and a cutoff of 600 eV, in r²SCAN+rVV10, rev-vdW-DF2, PBE0-D3(BJ) and r²SCAN. The last lacks long-range dispersion, and any of them may prefer another site or path than the first's. Spin is assumed to be absent. Energies have no zero-point or thermal term, unless they say so.", "cells": "The film is modelled by 6 periodic cells, with no surface, which were chosen from 10 for a low energy and a wide gap. First a learned NEP potential quenched them from the melt at a median of about 0.5 K/ps under 0.3 GPa, and the learned PET-MAD-S 1.6 annealed those. r²SCAN, in an earlier build of our DFT code, then aged each by keeping whichever of over 100 local disturbances lowered it, and r²SCAN+rVV10 relaxed it to zero stress. This case tried 5 of them, with their atoms relaxed again in VASP.", "check_against_measurements": "This case has no verdict of its own. r²SCAN+rVV10's medians, with zero-point energy, were compared with measurements by marks that were set beforehand. For He, Ne, H₂, O₂, Ar and N₂ in plain, melt-quenched amorphous SiO₂ they're 0.07 eV from silica glass's heats of solution on average, and five bind too strongly. That passes the mark of 0.1 eV, but is 64% of their mean size, so it shows little more than that they're small. SiO₂ of ordinary density that was built by bond switching does the same.", "known_errors": "These are in r²SCAN+rVV10, with percentages of the values' mean size. A case's cells scatter by 0.12 eV (33%) on average, as a standard deviation, so a median of five is itself rough. In cells of 22 films, nearly all of light elements, eight k-points, relaxing at the final settings, or single points in a second code (our DFT code) each moved the value by at most 0.006 eV (under 2%) on average, as did eight copies of the cell with one molecule, in the learned potential. A harder search from another seed found a site more than 0.05 eV lower in 1 of 30 cells, by 0.38 eV (57% of that one).", "film_alone": {"atoms_in_a_cell": {"Ge": 34, "Se": 68}, "density_g_per_cm3": 4.17, "median_gap_at_Γ_eV": {"r²SCAN+rVV10": 1.17, "rev-vdW-DF2": 0.94, "PBE0-D3(BJ)": 2.36, "r²SCAN": 1.17}}, "definitions": "A cell's energy of solution is that of moving one molecule or atom from the vacuum to the lowest site found in that cell, and is negative where it binds. The gas has to stay whole, with no new covalent bond, though it may bind to a metal's ion, and H₂O, NH₃, HF and H₂ to any cation. The potential relaxed it from dozens of starts in each cell, and r²SCAN+rVV10 from the lowest few of those. A real film also has rare sites that cells so small lack, which could hold the first of a gas more tightly. The gas's vibrations are harmonic, with the film held. One whose force constant is negative or under 0.05 eV/Å² is listed as soft, and is raised to that wherever it's used. The film's strain energy is that of its atoms as they stand, with the gas taken away, minus the relaxed film's. Two of the film's atoms count as bonded up to 0.33 Å beyond their covalent radii's sum, but not a metal to a metal, Si or Ge, nor two cations that only share an edge. A bond is listed as broken or made only if their distance also changes by more than 0.5 Å.", "cells_with_a_value": 5, "free_gas_in_r²SCAN+rVV10": {"bonds_Å": [1.135], "wavenumbers_per_cm": [2190]}, "median_energy_of_solution_eV": {"r²SCAN+rVV10": -0.27, "rev-vdW-DF2": -0.27, "PBE0-D3(BJ)": -0.3, "r²SCAN": -0.06}, "methods_with_dispersion_agree": {"on_the_sign": true, "spread_eV": 0.03, "as_a_percent_of_r²SCAN+rVV10's": 11}, "r²SCAN+rVV10's_median_with_the_gas's_zero-point_energy_eV": -0.25, "by_cell": {"cell 1": {"energy_above_the_free_gas_eV": {"r²SCAN+rVV10": -0.29, "rev-vdW-DF2": -0.29, "PBE0-D3(BJ)": -0.32, "r²SCAN": -0.07}, "r²SCAN+rVV10": {"zero-point_energy_above_the_free_gas's_eV": 0.03, "gas's_wavenumbers_per_cm": [50, 60, 100, 130, 150, 2150], "gas's_bonds_Å": [1.138], "nearest_contacts_Å": "C···Se 3.22, C···Se 3.36, O···Se 3.44, C···Se 3.49, C···Se 3.53, O···Se 3.59", "gas's_Bader_charge": -0.05, "from_its_centre_to_the_untouched_film's_nearest_atom_Å": 1.74, "film's_largest_move_Å": "Se 1.97", "film's_strain_energy_eV": 0.02, "film's_bonds_changed": "none", "gas's_atoms_from_its_centre_Å": "O -0.20 -0.17 0.41; C 0.26 0.23 -0.55", "film's_atoms_within_4_Å_of_that_centre": "Se 0.03 -3.14 -1.43; Se -0.68 3.44 -0.30; Se 2.82 2.12 -1.01; Se 0.87 1.24 3.36; Se -2.31 2.37 -1.67; Se -3.77 -0.36 0.66"}}, "cell 2": {"energy_above_the_free_gas_eV": {"r²SCAN+rVV10": -0.31, "rev-vdW-DF2": -0.3, "PBE0-D3(BJ)": -0.34, "r²SCAN": -0.09}, "r²SCAN+rVV10": {"zero-point_energy_above_the_free_gas's_eV": 0.03, "gas's_wavenumbers_per_cm": [50, 70, 80, 100, 180, 2160], "gas's_bonds_Å": [1.137], "nearest_contacts_Å": "C···Se 3.16, O···Se 3.33, C···Se 3.33, C···Se 3.58, C···Ge 3.66, C···Ge 3.67", "gas's_Bader_charge": -0.05, "from_its_centre_to_the_untouched_film's_nearest_atom_Å": 3.41, "film's_largest_move_Å": "Se 0.19", "film's_strain_energy_eV": 0.02, "film's_bonds_changed": "none", "gas's_atoms_from_its_centre_Å": "O -0.31 0.37 0.03; C 0.42 -0.50 -0.04", "film's_atoms_within_4_Å_of_that_centre": "Se 1.23 -1.85 2.70; Se 2.38 1.98 -1.97; Se -0.08 3.63 -0.59; Se -0.29 -3.61 -0.96; Se -2.02 -1.68 -2.83; Se -3.50 -1.33 1.05"}}, "cell 3": {"energy_above_the_free_gas_eV": {"r²SCAN+rVV10": -0.27, "rev-vdW-DF2": -0.27, "PBE0-D3(BJ)": -0.3, "r²SCAN": -0.06}, "r²SCAN+rVV10": {"zero-point_energy_above_the_free_gas's_eV": 0.02, "gas's_wavenumbers_per_cm": [50, 70, 80, 100, 120, 2160], "gas's_bonds_Å": [1.138], "nearest_contacts_Å": "C···Se 3.45, O···Se 3.54, C···Se 3.59, O···Se 3.64, O···Se 3.66, C···Se 3.71", "gas's_Bader_charge": -0.05, "from_its_centre_to_the_untouched_film's_nearest_atom_Å": 3.63, "film's_largest_move_Å": "Se 0.12", "film's_strain_energy_eV": 0.01, "film's_bonds_changed": "none", "gas's_atoms_from_its_centre_Å": "O 0.43 0.14 -0.19; C -0.57 -0.19 0.25", "film's_atoms_within_4_Å_of_that_centre": "Se -0.91 1.71 3.11; Se -0.13 -3.75 0.06; Se 1.00 -1.95 -3.14; Se 2.56 0.18 2.84; Se 3.77 -0.57 -1.11"}}, "cell 4": {"energy_above_the_free_gas_eV": {"r²SCAN+rVV10": -0.21, "rev-vdW-DF2": -0.2, "PBE0-D3(BJ)": -0.23, "r²SCAN": 0.03}, "r²SCAN+rVV10": {"zero-point_energy_above_the_free_gas's_eV": 0.03, "gas's_wavenumbers_per_cm": [60, 80, 90, 110, 200, 2140], "gas's_bonds_Å": [1.14], "nearest_contacts_Å": "C···Se 3.22, C···Se 3.32, O···Se 3.39, O···Se 3.52, C···Se 3.54, C···Ge 3.58", "gas's_Bader_charge": -0.08, "from_its_centre_to_the_untouched_film's_nearest_atom_Å": 3.2, "film's_largest_move_Å": "Se 0.23", "film's_strain_energy_eV": 0.04, "film's_bonds_changed": "none", "gas's_atoms_from_its_centre_Å": "O -0.13 0.47 0.02; C 0.17 -0.63 -0.03", "film's_atoms_within_4_Å_of_that_centre": "Se -2.60 -1.94 -1.03; Se 1.81 -1.33 2.76; Se 1.69 -0.13 -3.19; Se 2.40 2.62 -0.68; Ge 1.35 2.22 -2.78; Ge -1.76 1.58 3.15; Se -0.99 2.70 -2.76; Se -1.97 -2.15 2.73"}}, "cell 5": {"energy_above_the_free_gas_eV": {"r²SCAN+rVV10": -0.25, "rev-vdW-DF2": -0.25, "PBE0-D3(BJ)": -0.3, "r²SCAN": -0.03}, "r²SCAN+rVV10": {"zero-point_energy_above_the_free_gas's_eV": 0.03, "gas's_wavenumbers_per_cm": [50, 60, 90, 100, 160, 2150], "gas's_bonds_Å": [1.139], "nearest_contacts_Å": "C···Se 3.41, C···Se 3.42, O···Se 3.50, O···Se 3.55, C···Se 3.59, C···Se 3.59", "gas's_Bader_charge": -0.06, "from_its_centre_to_the_untouched_film's_nearest_atom_Å": 3.29, "film's_largest_move_Å": "Se 0.24", "film's_strain_energy_eV": 0.02, "film's_bonds_changed": "none", "gas's_atoms_from_its_centre_Å": "O 0.18 0.27 0.36; C -0.23 -0.37 -0.48", "film's_atoms_within_4_Å_of_that_centre": "Se 1.99 0.75 -2.81; Se -3.35 -1.21 0.65; Se -1.62 0.56 3.35; Se 0.36 3.80 0.06; Se 1.10 -2.44 2.79; Ge 3.55 1.28 -1.09; Se 3.91 -0.12 0.77; Se 1.57 -3.13 -1.90"}}}, "notes_on_the_results": {"doubts": ["At cell 1's lowest site, the film has settled 0.18 eV below its first form, even with the gas taken out, so that energy counts from the settled film."]}, "run_times": ["r²SCAN+rVV10 relaxation and vibrations of the free gas, in VASP (2 atoms): 667 s on 16 vCPUs (AMD EPYC).", "single points in r²SCAN+rVV10, then rev-vdW-DF2, then r²SCAN, then PBE0-D3(BJ), in VASP, 17 runs (2 to 104 atoms): 187 to 12,116 s each on 16 vCPUs (AMD EPYC, Intel Xeon).", "r²SCAN+rVV10 relaxation of the film alone, in VASP, 12 runs (102 atoms): 764 to 2,702 s each on 16 vCPUs (AMD EPYC, Intel Xeon).", "the search for sites and paths with the learned potential PET-MAD-S 1.6, 5 runs (104 atoms): 2,685 to 8,040 s each on 16 vCPUs (AMD EPYC).", "r²SCAN+rVV10 relaxation of the gas at a site, in VASP, 20 runs (104 atoms): 511 to 2,601 s each on 16 vCPUs (AMD EPYC, Intel Xeon).", "r²SCAN+rVV10 search for the saddle at a top, in VASP, 49 runs (104 atoms): 1,179 to 8,685 s each on 16 vCPUs (AMD EPYC, Intel Xeon).", "r²SCAN+rVV10 relaxations from both sides of the highest top, in VASP, 5 runs (104 atoms): 3,077 to 7,982 s each on 16 vCPUs (AMD EPYC, Intel Xeon).", "single points in r²SCAN+rVV10, in VASP, 10 runs (102 atoms): 772 to 1,641 s each on 16 vCPUs (AMD EPYC, Intel Xeon).", "r²SCAN+rVV10 vibrations of the gas in the held film, in VASP, 10 runs (104 atoms): 2,359 to 7,101 s each on 16 vCPUs (AMD EPYC, Intel Xeon)."]}